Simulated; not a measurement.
{"formula": "MnRhCuAu", "space_group": "I-4m2", "property": "altermagnetism and spin splitting", "method": {"name": "r²SCAN", "program": "dft", "known_error": "Its classing of a given order agreed with a second analysis for all 137 antiferromagnets in our tests, so it is as sure as the calculated order and structure."}, "notes": ["These values belong to the calculated collinear order, which may well not be the real one, and another order would have others.", "The values leave out spin–orbit coupling.", "The remaining notes are on the crystal's structure and ground state.", "r²SCAN can give a metal moments that are too large, or that the real one lacks, and can choose the wrong order."], "caution": "The crystal's structure or ground state is in some doubt; see the notes after the results.", "structure": {"cell": {"a": 3.985, "c": 7.191}, "sites": [["Mn", "2a", 0, 0, 0], ["Rh", "2c", 0, 0.5, 0.25], ["Cu", "2b", 0, 0, 0.5], ["Au", "2d", 0, 0.5, 0.75]], "relaxed_in": "r²SCAN", "starting_structure": "a calculated one from the Open Quantum Materials Database"}, "values": {"is_altermagnet": false, "largest_spin_moment_within_a_sphere_μB": 4.01}, "ground_state": {"method": "r²SCAN", "program": "dft", "energy_above_hull_meV_per_atom": 34, "magnetic_order": "antiferromagnetic"}, "notes_on_the_results": {"notes": ["In the calculated order, spins are parallel out to 4.56 Å, and opposed in all of the Mn–Mn pairs at 4.58 Å and in none at 5.64 Å. The real crystal's pattern can be another.", "It isn't an altermagnet, since a translation takes one spin's atoms to the other's, which makes the two spins' bands the same at every k-point. None of the orders that were searched is one.", "The remaining notes are on the crystal's structure and ground state.", "The crystal's relaxation began in space group F-43m with 4 atoms in the primitive cell, and didn't keep that symmetry.", "Against the structure on which the magnetic orders were first compared, the lowest one's relaxation strains the crystal by up to 16.3%."]}}